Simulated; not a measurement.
{"formula": "K2EuSi4O10", "space_group": "P-1", "property": "magnetic ordering temperature, exchange couplings and magnons", "method": {"name": "r²SCAN+U (U = 5.4 eV on Eu) linear response, with a classical Monte Carlo", "program": "The DFT code and UppASD 6.0.2", "known_error": "It gave 0.5 to 2.9 times the measured one, and came within a quarter for none."}, "notes": ["These values belong to the calculated collinear order, which may well not be the real one, and another order would have others.", "The spins are turned slightly, with all the electrons free to relax, and the energy is mapped on E = −Σ J e·e over pairs of unit vectors, so a positive J favours parallel spins.", "The model leaves out anisotropy, which can hold a collinear order against a small gain.", "The Curie–Weiss temperature is much rougher than an ordering temperature, and can have the wrong sign where couplings compete.", "A coupling's neighbours are the number of such pairs that an atom of its first site has, on average.", "With the same couplings, quantum spins S would have mean-field and Curie–Weiss temperatures (S + 1)/S times as large as these classical ones.", "The model leaves out the spins' dipolar energy, which matters where they order at a few kelvin.", "With a U the couplings and magnons may still be too strong. Classical spins order too low, which can hide that in the temperature.", "The remaining notes are on the crystal's structure and ground state.", "r²SCAN can make the volume of a compound of divalent Eu 5% too small.", "r²SCAN puts europium's filled 4f states too high, so the real gap may be much wider than r²SCAN's.", "r²SCAN can choose the wrong magnetic order, or give one to a crystal that really has none."], "caution": "Some of these results are doubtful; see the notes after them.", "structure": {"cell": {"a": 7.097, "b": 8.611, "c": 10.418, "alpha": 104.72, "beta": 99.82, "gamma": 114.15}, "sites": [["K", "2i", 0.1543, 0.3269, 0.0037], ["K", "2i", 0.1988, 0.6761, 0.4273], ["Eu", "2i", 0.2665, 0.2164, 0.5985], ["Si", "2i", 0.1245, 0.8804, 0.7404], ["Si", "2i", 0.2828, 0.6241, 0.8179], ["Si", "2i", 0.3132, 0.1466, 0.2486], ["Si", "2i", 0.4007, 0.8184, 0.1394], ["O", "2i", 0.0716, 0.1324, 0.192], ["O", "2i", 0.0848, 0.9051, 0.5934], ["O", "2i", 0.1441, 0.6927, 0.723], ["O", "2i", 0.1787, 0.4097, 0.7536], ["O", "2i", 0.265, 0.686, 0.9755], ["O", "2i", 0.2763, 0.9393, 0.177], ["O", "2i", 0.3502, 0.0498, 0.8556], ["O", "2i", 0.4146, 0.2283, 0.4124], ["O", "2i", 0.3952, 0.6993, 0.2332], ["O", "2i", 0.4606, 0.2717, 0.1715]], "relaxed_in": "r²SCAN", "starting_structure": "a guess, made by putting other elements into another crystal's structure, and relaxing or resizing it with learned potentials"}, "values": {"neel_temperature_K": null, "mean_field_temperature_K": null, "curie_weiss_temperature_K": 3.4, "model_keeps_the_order": false, "magnon_bandwidth_meV": null, "mean_spins_with_what_they_induce_μB": {"Eu": 7.0}, "chief_couplings": [{"pair": "Eu–Eu", "distance_Å": 3.79, "neighbours": 1, "spins": "parallel", "J_meV": 0.87}, {"pair": "Eu–Eu", "distance_Å": 5.76, "neighbours": 1, "spins": "opposed", "J_meV": 0.01}]}, "ground_state": {"method": "r²SCAN", "program": "dft", "energy_above_hull_meV_per_atom": 0, "magnetic_order": "antiferromagnetic", "kind_of_order_is_decided_in_this_method": false}, "notes_on_the_results": {"notes": ["Europium's couplings are weak, so they can be sensitive to the PAW data, to the U, and to the orbitals on which that acts, which here are orthogonalised pseudo-atomic ones.", "In this calculation it is an insulator.", "All of one atom's couplings add up to: Eu +0.86 meV. In such a sum each counts as positive where it favours this order. The model fades them out between 7 and 14 Å, and each sum is of the faded ones, though the chief couplings are given whole. In the model, parallel spins lie 0.01 meV per spin below this order, with the structure held.", "Cooled in UppASD, the model ends in a spiral or canted state, 0.01 meV per spin below this order. That gain is 2.8% of the cooled state's energy. In that state the Eu–Eu pairs at 5.76 Å that are opposed in this order have a mean cosine of +1.00, and the Eu–Eu pairs at 7.74 Å that are parallel in this order have a mean cosine of −0.99.", "In a classical Monte Carlo (UppASD) it is disordered even at a twenty-fifth of the 3.4 K of mean field, so no ordering temperature or magnons are given. Its couplings of over a twentieth of the strongest join the spins only into small groups.", "The response is on a k-mesh of 24 points, with a smearing of 0.05 eV.", "The remaining notes are on the crystal's structure and ground state.", "The magnetic order is undecided, since the lowest states are too close to rank with confidence."]}, "run_times": {"this_property": ["r²SCAN+U single point (68 atoms, 18 k-points, spin-polarised, light settings): 25 s on 16 vCPUs (Intel Xeon).", "r²SCAN+U single point with exchange couplings (68 atoms, 24 k-points, spin-polarised): 15 min on 16 vCPUs (Intel Xeon).", "UppASD, classical Heisenberg Monte Carlo temperature scan with the model's ground state (4 spins and 92 couplings per cell, supercells of some thousands of spins): 33 s on 2 vCPUs (AMD EPYC).", "Together these used 4.2 vCPU-hours."]}}